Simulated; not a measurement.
{"formula": "RbOH·H2O", "space_group": "Cmc2_1", "property": "point defect", "of": {"defect": "Rb vacancy"}, "method": {"name": "r²SCAN supercell at one k-point, searched from several starting structures in PBEsol, corrected for its size, and set against HSE06's band edges", "program": "VASP 6.6.1, with our DFT code for the band edges and the permittivity, and pydefect 0.10.1 for the correction", "known_error": "This sort of defect wasn't checked systematically, but donors' levels deeper than 0.1 eV were 0.4 eV from measured ones on average, and anion vacancies' 0.6 eV, and localised holes were up to 0.8 eV too deep; formation energies were 0.5 eV off for Schottky and Frenkel pairs, nearly all in halides, and a like calculation of neutral oxygen vacancies was 0.8 eV off."}, "notes": ["Charges from +1 to −1 were calculated, in a supercell of 72 atoms whose images lie 10.3 Å apart. There, at one mean-value k-point, away from Γ, VASP relaxed five defect structures with PBEsol, and then, with r²SCAN, the best at each charge that the defect held. A relaxation stops, often at its first step in the second functional, once it is predicted to gain under 4 meV more in the first or 8 meV in the second, and that gain is counted. One that runs out of steps may have up to 50 meV left. The size correction (after Kumagai and Oba) uses a static permittivity of 5.1 to 8.0 by axis.", "The remaining notes are on the crystal's structure and ground state.", "The gap in r²SCAN is typically 20 to 30% too narrow, by our tests."], "caution": "Some of these results are doubtful; see the notes after them.", "structure": {"cell": {"a": 4.225, "b": 10.909, "c": 5.973}, "sites": [["Rb", "4a", 0, 0.1526, 0], ["O", "4a", 0, 0.1592, 0.4905], ["O", "4a", 0, 0.4666, 0.1015], ["H", "4a", 0, 0.4892, 0.2582], ["H", "8b", 0.1914, 0.1088, 0.5355]], "relaxed_in": "r²SCAN", "starting_structure": "a calculated one from the Materials Project"}, "values": {"host_band_gap_eV": 6.14, "stable_charges": [0, -1], "further_charges_may_be_stable": true, "transition_levels": [{"charges": "0/-1", "above_valence_band_eV": 2.32, "below_conduction_band_eV": 3.81, "kind": "hole localised at the defect"}], "formation_energy_with_fermi_level_at_valence_band_top_eV": {"0": 1.51, "-1": 3.83}, "formation_energy_with_fermi_level_in_mid_gap_eV": 0.76, "growth_for_these_energies": {"favours_the_defect": "most", "chemical_potentials_from_elements_at_0_K_eV": {"Rb": -2.34}, "in_equilibrium_with": ["O₂ gas at 1000 K and 1 bar", "solid RbOH·2H₂O from our own calculations"]}, "opposite_growth": {"chemical_potentials_from_elements_at_0_K_eV": {"Rb": -1.41}, "in_equilibrium_with": ["H₂ gas at 1000 K and 1 bar", "solid RbOH from the Materials Project"], "adds_to_formation_energy_eV": 0.93}, "unpaired_electrons": {"0": 1, "-1": 0}, "capture_of_a_carrier": {"charge_before": 0, "captures": "electron", "zero_phonon_line_eV": 3.81, "relaxation_energy_eV": 2.37, "mean_phonon_energy_meV": 126, "huang_rhys_factor": null, "classical_barrier_to_nonradiative_capture_eV": 0.22, "emission_peak_if_radiative_eV": 1.45, "emission_width_at_300_K_eV": 1.29}}, "ground_state": {"method": "r²SCAN", "program": "our DFT code", "energy_above_hull_meV_per_atom": 0, "magnetic_order": "none"}, "notes_on_the_results": {"notes": ["Aligned by the mean electrostatic potential, HSE06's valence-band top lies 0.79 eV below r²SCAN's, and its conduction-band bottom 0.28 eV above r²SCAN's, whose gap is 5.07 eV with the supercell's settings. Unless it is said below, a deep level stays put while those edges move, so its depth changes by that edge's shift.", "At the level (0/−1) the hole is localised on a single O (one with 2 H and 4 Rb neighbours). Its energy is taken from the orbital that it empties, in the distorted cell with that orbital filled, since r²SCAN would spread it out, and moves with the valence-band top from r²SCAN to HSE06. It isn't known whether the defect can turn positive, since no starting structure put a second hole into the first one's distortion.", "At a charge of −1, its 12 nearest H (at first 2.92 to 3.33 Å away) move by under 0.05 Å on average, and its 10 nearest O (at first 2.93 to 3.48 Å away) move about 0.1 Å outwards. At a charge of 0 the defect has the localised hole. 89% of its orbital is on one O. The O's 2 bonds to H, of 1.01 Å, lengthen by 0.45 Å, and its 4 bonds to Rb, of 2.89 to 3.36 Å, change by between −0.19 and +0.21 Å. Two other bonds of 1.58 to 1.62 Å, each between one H and one O, shorten by between 0.53 and 0.58 Å.", "At a charge of 0 the defect can capture an electron from the conduction-band bottom, which frees 3.81 eV. The atoms then move, by 3.4 amu^½ Å in mass-weighted distance, and give 2.37 eV to phonons, so the emission peaks at 1.45 eV. Of that relaxation, 0.59 eV is the correction for the cell's size, mostly for the ions' polarisation beyond it. The motion and its forces are only those within the cell. By the forces that set off that motion, the phonons' mean energy is 126 meV, and so the Huang–Rhys factor is 19. That makes the band 1.28 eV wide at half its height in the cold, and 1.29 eV at 300 K. The two states' parabolas cross 0.22 eV up, which is the classical barrier to capture without light. Any error in HSE06's gap passes into these energies. Stiff modes rule the phonons' mean energy, and far softer ones the atoms' motion, so that Huang–Rhys factor can't be trusted. In our tests in GaN, this method's emission peaks were 0.15 to 0.9 eV too low.", "By this method a hole also traps itself in the perfect crystal, by 1.61 eV, so no more than the rest of its depth binds it to the defect.", "H₂ and O₂ are taken as no richer than at 1000 K and 1 bar, and all else is at 0 K. With the Fermi level less than 2.31 eV below the conduction-band bottom its energy is below zero, so it would form until it had pushed the Fermi level back.", "HSE06 often makes so wide a gap too narrow, by a few tenths of an eV or, in the widest, by over 2 eV, so levels may lie further from one edge or both than is given, and one just inside the true gap may be missed. The edges' error also passes into the formation energies of charged states, and of those with a shallow or localised carrier.", "Another form of this crystal is 1 meV per atom lower, so this one may be unstable to a distortion that this supercell can't hold."]}, "run_times": {"this_property": ["Our DFT code, r²SCAN single point (12 atoms, 80 k-points): 7 s on 4 vCPUs (Intel Xeon).", "Our DFT code, HSE06 single point with band energies (12 atoms, 48 k-points, bands at 1 k-point): 20 s on 16 vCPUs (Intel Xeon).", "Our DFT code, r²SCAN single point with band energies (12 atoms, 144 k-points, bands at 4 k-points): 13 s on 4 vCPUs (Intel Xeon).", "Our DFT code, r²SCAN DFPT Γ-point phonons, permittivity and Born charges with their ground state (12 atoms, 80 k-points, further k-points of its own for the field's response): 17 s on 16 vCPUs (AMD EPYC).", "pydefect, finite-size charge corrections, 13 runs: 2 to 3 s each on 4 vCPUs (AMD EPYC), summing to 34 s.", "Its runs, timed or not, include those on the perfect crystal, and any on an element, but not those behind its hull of competing phases."]}}